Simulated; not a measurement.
{"formula": "C10H10BaO8S2", "space_group": "C2/c", "property": "band gap under pressure", "method": {"name": "r²SCAN+rVV10, from cells of slightly less and more volume with the shape and atoms relaxed, at 0 K", "program": "dft", "known_error": "In our tests of r²SCAN on nine mostly stiff crystals without moments, the gap's dE/d ln V was on average 1.0 eV from the measured one and its dE/dP 7 meV per GPa, though a soft crystal's error per GPa can be many times that."}, "notes": ["The remaining notes are on the crystal's structure and ground state.", "The gap in r²SCAN+rVV10 is typically 20 to 30% too narrow, by our tests."], "caution": "Some of these results are doubtful; see the notes after them.", "values": {"gap_slope_with_pressure_meV_per_GPa": null, "gap_slope_with_log_volume_eV": null, "least_direct_gap_slope_with_log_volume_eV": 0.79, "hydrostatic_bulk_modulus_GPa": 20.3}, "structure": {"cell": {"a": 22.504, "b": 5.662, "c": 10.086, "beta": 92.76}, "sites": [["Ba", "4e", 0, 0.1536, 0.25], ["H", "8f", 0.0684, 0.1153, 0.5194], ["H", "8f", 0.0559, 0.3447, 0.5983], ["H", "8f", 0.1556, -0.0056, 0.0963], ["H", "8f", 0.1621, 0.3221, 0.3135], ["H", "8f", 0.2302, 0.2628, 0.702], ["C", "8f", 0.177, 0.3757, 0.9366], ["C", "8f", 0.1949, 0.4334, 0.3647], ["C", "8f", 0.2022, 0.0307, 0.0837], ["C", "8f", 0.2189, 0.2253, 0.0057], ["C", "8f", 0.2441, 0.1127, 0.6449], ["O", "8f", 0.0425, 0.1832, 0.5839], ["O", "8f", 0.0701, 0.4849, 0.8484], ["O", "8f", 0.0825, 0.3353, 0.0746], ["O", "8f", 0.0937, 0.0692, 0.8876], ["S", "8f", 0.0997, 0.3136, 0.9364]], "relaxed_in": "r²SCAN+rVV10", "starting_structure": "a measured one from the Crystallography Open Database"}, "ground_state": {"method": "r²SCAN+rVV10", "program": "dft", "energy_above_hull_meV_per_atom": 160, "band_gap_eV": 3.1, "magnetic_order": "none"}, "notes_on_the_results": {"notes": ["With 2% less and more volume (steps of 0.02 in ln V), and the shape and atoms relaxed, the pressure changes by +0.49 and −0.32 GPa, which is a bulk modulus of 20.3 GPa. Each 1% of volume changes a by −0.29%, b by 0.01% and c by 1.27%, and the angles too.", "The r²SCAN+rVV10 gap changes by −38 meV when squeezed and by +18 meV when stretched. Those make no single slope, as the top of the valence bands moves to another k-point when squeezed. The squeezed side alone gives a dE/d ln V of 1.88 eV and the stretched side 0.89, and neither counts as a result.", "The least direct gap changes by −14 meV when squeezed and by +18 meV when stretched, so its dE/d ln V is 0.79 eV and its dE/dP is −39.0 meV per GPa.", "A slope of under 1 eV in the volume is within the method's error, so even its sign is unsure."]}, "run_times": {"this_property": ["r²SCAN+rVV10 relaxation in a fixed cell, 9 runs (62 atoms, 60 k-points): from 39 s (4 steps) to 79 s (8 steps) on 16 vCPUs (AMD EPYC), summing to 8.8 min.", "r²SCAN+rVV10 single point with band energies, 3 runs (62 atoms, 16 k-points, bands at 26 k-points): 17 to 20 s each on 16 vCPUs (AMD EPYC), summing to 55 s.", "Together these used 2.6 vCPU-hours."]}}